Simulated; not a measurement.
{"fragment": "SiHF", "formula": "SiHF", "face": "C54-TiSi₂(111)", "about": "Part of a network of reactions for the thermal atomic layer deposition of TiSi2 on itself. The slab was cut from the crystal at rev-vdW-DF2's lattice (a = 4.805, b = 8.267, c = 8.541 Å), and is 6.9 Å thick, with its lowest 42% of atoms held and Si outermost. In rev-vdW-DF2 it had the lowest surface energy of 26 endings of 9 low-index faces that aren't polar, each in its smallest cell, at chemical potentials midway between those of the film's equilibria with its two neighbouring solids. In rev-vdW-DF2's tests of this slab with Cl, CO and an adatom, a finer k-mesh than the energies' moved an energy of adsorption by up to 0.01 eV (1.1%), a wider cell (where the site was the same) by 0.006 eV (0.5%), and more held layers by 0.04 eV (3.5%), where the percentages are of those energies' mean size. The film is taken to be this form of the crystal, though it may grow in another, or be amorphous.", "method": "Plane-wave PAW DFT. rev-vdW-DF2 made the structures and vibrations, from starts that learned potentials proposed, and r²SCAN+rVV10, optB88-vdW and RPBE are single points on those structures. optB88-vdW is close kin to rev-vdW-DF2, so their agreement shows little, and RPBE has no dispersion, so it binds large fragments too weakly. A star marks what is adsorbed. Each fragment is alone in its cell on a clean face, where a film that grows is crowded and rough. Energies are electronic, with no zero-point energy unless they say so. The slab is Ti24Si48, with its lowest 30 atoms held, in a cell of 1.36 nm² by 22.5 Å, with a dipole correction. Its k-mesh is 2×2 shifted for structures and 3×3 for energies, which are extrapolated from a Gaussian smearing of 0.2 eV. Each energy had a search for lower electronic states. rev-vdW-DF2's also tested for a magnet, and the other methods have spin only where it found one. Free molecules and solids were relaxed in rev-vdW-DF2 too, in cells and meshes of their own, and each method has one cutoff for them and the slab. Atoms count as bonded within 1.22 times the sum of their covalent radii plus 0.1 Å, and hollows of different stacking aren't told apart. Wavenumbers are with the slab held still, so by the reduced mass the stretch of a bond to one of its atoms is too low, by up to about half where that atom is much the lighter.", "search": "The learned potential PET-MAD relaxed 40 starts, which were made by docking it at random sites. It then tried 16 changes to the lowest. Another learned potential relaxed 96 more starts. DFT relaxed 5 of the proposed structures.", "known_errors": ["Against 9 binding energies of H, O and small molecules on Ru, Rh and Ir, derived from measurements, the mean absolute error was 0.33 eV (29% of the mean size) in rev-vdW-DF2, 0.49 (43%) in r²SCAN+rVV10, 0.33 (29%) in optB88-vdW and 0.29 (25%) in RPBE. In rev-vdW-DF2, all of them were too strong. RPBE's error is mostly that of NH₃ and two alkanes, which it binds too weakly or not at all. In rev-vdW-DF2, 7 differences between them of over 0.2 eV (0.61 on average) were 25% off, and 100% had the right sign. So rev-vdW-DF2 missed our pass mark (0.2 eV and 25%, with differences under 50% off and 85% right in sign). Trends between faces are barely tested. No measured case had a halogen, a precursor or a large ligand, or was on Mo or a compound.", "A random 75 early fragments were searched again, about three times as hard and from another seed. In rev-vdW-DF2 that found a state over 0.1 eV lower (3% of a mean formation energy) in 6 of them, by at most 0.8 eV. The larger ones among them had had about 50 to 65 starts on PET-MAD, where later ones have 112."], "first_starts_that_became_something_else_on_PET-MAD": {"SiH* + F*": 2, "SiF* + H*": 1}, "formation_energy_eV": {"reaction": "HF(g) + SiH4(g) → SiHF* + 2 H2(g)", "rev-vdW-DF2": -1.58, "r²SCAN+rVV10": -1.63, "optB88-vdW": -1.55, "RPBE": -1.1, "range": "0.53 eV, 36% of their mean size (0.08 eV without RPBE)", "signs": "agree"}, "in_rev-vdW-DF2": {"bonded": "Si to 2 Si and 1 Ti", "bonds_to_the_slab_Å": {"Si2–Si(s)": [2.51, 2.54], "Si2–Ti(s)": [2.53]}, "own_bonds_Å": {"F1–Si2": 1.62, "Si2–H3": 1.5}, "bader_charge_e": -0.16, "bader_charges_e": {"F1": -0.86, "Si2": 1.33, "H3": -0.62}, "work_function_eV": {"clean": 4.68, "with_it": 4.85}, "d_band_centre_of_the_bonded_atoms_when_clean_eV": 1.13, "largest_move_of_a_slab_atom_Å": 0.05, "wavenumbers_cm-1": "54 72 156 241 271 484 796 809 2105", "poses_and_their_eV_above_it_on_the_structures_mesh": [["Si to 2 Si and 1 Ti", 0.0], ["Si to 2 Si and 1 Ti", 0.06], ["Si to 1 Si and 1 Ti", 0.23], ["Si to 2 Si and 2 Ti; H to 1 Ti", 0.41], ["Si to 2 Si and 2 Ti", 0.51]], "structure_Å": "F1 0.00 0.00 2.59; Si2 -0.16 -0.96 1.28; H3 -0.07 -2.33 1.87; Ti(s) -0.51 0.09 -0.99; Si(s) 1.42 -1.44 -0.65; Si(s) -2.22 -1.60 0.00"}, "run_times": ["a search for a fragment's poses with the learned potential PET-MAD (75 atoms): 115 s on 16 vCPUs (AMD EPYC).", "relaxations with a learned potential, and not DFT (75 atoms): 11 s on one shared H100.", "rev-vdW-DF2 relaxation of a slab, 6 runs (72 to 75 atoms): 25 to 123 s each on 16 vCPUs (AMD EPYC).", "rev-vdW-DF2 single point on a slab, with a search for lower electronic states, 3 runs (72 to 75 atoms): 15 to 183 s each on 16 vCPUs (AMD EPYC).", "r²SCAN+rVV10 single point on a slab, with a search for lower electronic states, 2 runs (72 to 75 atoms): 68 to 186 s each on 16 vCPUs (AMD EPYC, Intel Xeon).", "optB88-vdW single point on a slab, with a search for lower electronic states, 2 runs (72 to 75 atoms): 23 to 31 s each on 16 vCPUs (AMD EPYC).", "RPBE single point on a slab, with a search for lower electronic states, 2 runs (72 to 75 atoms): 26 to 31 s each on 16 vCPUs (AMD EPYC).", "rev-vdW-DF2 force constants of an adsorbate by finite differences in the DFT code (75 atoms): 290 s on 16 vCPUs (AMD EPYC)."]}